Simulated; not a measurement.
{"formula": "Mg(NO3)2·2H2O", "space_group": "P2_1/c", "property": "lattice thermal conductivity", "of": {"temperature_K": 300}, "method": {"name": "the phonons' Boltzmann equation with three-phonon, four-phonon and isotope scattering, and wave-like tunnelling between branches, on forces from r²SCAN+rVV10", "program": "The DFT code, phono3py 4.13 and FourPhonon 1.3, with our own scripts for the force constants", "known_error": "In our tests near 300 K, some in PBEsol, crystals that were too anharmonic for this method or had imaginary modes came out at 0.3 to 4 times the measured value."}, "notes": ["The crystal is taken as perfectly ordered, and any mixing of its elements on one kind of site, as in a solid solution, would usually lower the conductivity, and greatly if their masses differ widely.", "An element's sites are numbered in the order in which the structure lists them.", "Wavevectors q are in the reciprocal axes of the conventional cell.", "The remaining notes are on the crystal's structure and ground state.", "The gap in r²SCAN+rVV10 is typically 20 to 30% too narrow, by our tests."], "caution": "Some of these results are doubtful; see the notes after them.", "values": {"conductivity_W_per_m_K": null}, "structure": {"cell": {"a": 5.682, "b": 5.862, "c": 8.504, "beta": 91.21}, "sites": [["Mg", "2a", 0, 0, 0], ["N", "4e", 0.2508, 0.1543, 0.3025], ["H", "4e", 0.3261, 0.7003, 0.0971], ["H", "4e", 0.3963, 0.7009, 0.4384], ["O", "4e", 0.0605, 0.1144, 0.2311], ["O", "4e", 0.2592, 0.7409, 0.4988], ["O", "4e", 0.2481, 0.2314, 0.9275], ["O", "4e", 0.4413, 0.0825, 0.2537]], "relaxed_in": "r²SCAN+rVV10", "starting_structure": "a calculated one from the Materials Project"}, "ground_state": {"method": "r²SCAN+rVV10", "program": "dft", "energy_above_hull_meV_per_atom": 0, "magnetic_order": "none"}, "notes_on_the_results": {"notes": ["The conductivity isn't settled, since the calculation gives its phonons a mean width of 42.4% of their frequencies, counting none as over 100%, which is too wide for the method, whose limit is 8%. That width may be the method's error, since the crystal has stiff bonds, with phonons up to 3688 cm⁻¹, and where such bonds swing, as in a molecular ion, this method can overstate four-phonon scattering. Without four-phonon scattering, whose calculated rates are unsure once they are so high, the mean width would be 4.5%. The fitted force constants give no imaginary phonon.", "Much of the heat would pass by tunnelling between modes, which this method overestimates in a crystal of weakly bound layers, chains or molecules. The solution itself came to 1.67 W/(m K), as a mean over directions. That and the figures below may be far off, and count as no values. In our tests, crystals that were too anharmonic mostly came out at 0.4 to 0.9 times their measured conductivities, but CuI at 4 times. The force constants were fitted to the forces in 70 randomly displaced supercells, with Born charges found by perturbation theory with r²SCAN.", "By direction, the solution came to 1.84 W/(m K) along a, 1.09 along b and 2.08 along c. The lowest isn't settled, since much of it is tunnelling between modes, which this method overestimates across weakly bound layers or chains.", "The heat capacity is 2.45 MJ/(m³ K). In displacements as large as classical thermal motion's, the cubic forces are 15% of the harmonic ones. The strongest bonds set that figure, which says little of a loosely held atom. Over all the modes, most of which carry little heat, the phonons' widths are on average 42.4% of their frequencies, and would be 4.5% without four-phonon scattering. Four-phonon collisions make 51% of the scattering of those that carry the heat.", "Half of the heat is carried by phonons below 46 cm⁻¹, and nine tenths below 97, in a spectrum that reaches 3688 and whose widest gap runs from 1672 to 3588. Half is carried by free paths of over 6.9 nm, in modes that hold 0.50% of the heat capacity. Half is carried by phonons that are faster than 3.0 km/s, and half by those that live longer than 2.3 ps. These medians follow whichever modes still carry the heat, so more scattering can raise them.", "By frequency, 34% of the heat is carried below 40 cm⁻¹, and from there, in steps of 20 cm⁻¹, the shares are 34, 18, 5, 3, 2 and 1%, with 4% above 160. By branch, counted from the lowest at each wavevector, the first 6 carry 33, 28, 23, 3, 3 and 1%, and the other 84 together 9%.", "These are the 8 modes with the largest shares of the heat on this mesh of 175 wavevectors, each with its number of equivalent wavevectors, its frequency, speed and lifetime, and their joint share: branch 3 at q = (1/7, 0, 0), ×2, 46 cm⁻¹, 5.2 km/s, 4.1 ps, 6.4%; branch 3 at q = (0, 1/5, 0), ×2, 49 cm⁻¹, 4.0 km/s, 3.2 ps, 4.3%; branch 2 at q = (0, 0, 1/5), ×2, 27 cm⁻¹, 3.4 km/s, 6.8 ps, 4.1%; branch 1 at q = (1/7, 1/5, 0), ×4, 43 cm⁻¹, 3.1 km/s, 3.4 ps, 4.0%; branch 2 at q = (0, 1/5, 0), ×2, 37 cm⁻¹, 3.2 km/s, 4.4 ps, 3.8%; branch 1 at q = (0, 0, 1/5), ×2, 26 cm⁻¹, 3.1 km/s, 6.8 ps, 3.5%; branch 3 at q = (0, 1/5, 1/5), ×4, 65 cm⁻¹, 3.8 km/s, 1.8 ps, 3.3%; branch 2 at q = (1/7, 1/5, 0), ×4, 47 cm⁻¹, 3.1 km/s, 2.6 ps, 3.1%. The modes nearest Γ also stand for the longer waves that the mesh misses, so their shares, and those of the lowest frequencies, depend on the mesh. The four-phonon rates are sampled at random, so the lifetime and share of a mode that is scattered mostly that way can be far off.", "It would be 48% higher without four-phonon scattering, the same with one isotope of each element, and the same by relaxation times. Tunnelling between modes gives 72% of it, or 1.2 W/(m K), which is left out of the shares of the heat above. Our own correction for the longest sound waves, which phono3py's mesh samples poorly, gives 7% of the conductivity. In grains of 100 nm, whose walls scatter every phonon, it is 1.62 W/(m K), or 97% as much. That includes 1.2 W/(m K) of tunnelling, which was calculated again with the walls' scattering added to the modes' widths. Of the heat in those grains, tunnelling aside, half is carried below 48 cm⁻¹ and nine tenths below 102, and the lowest three branches carry 83%. Tunnelling isn't calculated again for the mean values without four-phonon scattering and with one isotope of each element, but is held at 1.2 W/(m K).", "By the fitted force constants, the lowest optical mode at Γ is 66 cm⁻¹, with 81% of its kinetic energy on O (29% on O3 and 21% on O1) and 17% on N; and the lowest mode of the waves that double the cell, at q = (0, 0, 1/2), is 54 cm⁻¹, with 73% of its kinetic energy on O (21% on O4 and 19% on O3) and 16% on N. A mode can be low because its atoms are heavy, so these shares needn't show which atom is held most loosely.", "At 300 K its phonons are strongly damped. Heat then also shifts their frequencies, which is left out, and can change the value by a third or more. The widths and the four-phonon share may be too high, and the conductivity too low, since the crystal has stiff bonds, with phonons up to 3688 cm⁻¹, and where such bonds swing, as in a molecular ion, this method can overstate four-phonon scattering. Hydrogen's zero-point motion is large, and its effect on the force constants is left out. In our test, r²SCAN gave LiH 1.5 times its measured conductivity, and NaH 3 times a pressed pellet's.", "A separate calculation of its harmonic spectrum, by frozen waves, found no imaginary mode at its own wavevectors."]}, "run_times": {"this_property": ["Drawing of randomly displaced supercells: 5 s on 4 vCPUs (Intel Xeon).", "r²SCAN+rVV10 single point, 74 runs: from 7 s (120 atoms, 2 k-points) to 26 s (150 atoms, 6 k-points) on 16 vCPUs, summing to 17 min.", "r²SCAN DFPT permittivity and Born charges with their ground state (30 atoms, 36 k-points, further k-points of its own for the field's response): 15 s on 16 vCPUs (AMD EPYC).", "phono3py and FourPhonon, phonon Boltzmann transport with three-phonon scattering and randomly sampled four-phonon processes, after a fit of force constants to given forces (30 atoms, 175 three-phonon q-points): 8.4 min on 16 vCPUs (Intel Xeon).", "Together these used 6.9 vCPU-hours."]}}